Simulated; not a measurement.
{"formula": "CsRb2PuI8", "space_group": "P2/m", "property": "orbital make-up of the electronic states", "method": {"name": "r²SCAN+U (U = 1 eV on Pu), with Löwdin's projections of the states", "program": "dft", "known_error": "We haven't tested it with a U on an f shell, and without a U another choice of orbitals often changes a share by 10 to 60% of itself, and typically moves a centre by 0.1 eV, or by 0.3 for an early metal's d and 0.7 for a metal's p."}, "notes": ["The DFT code projects the states on free atoms' orbitals, made orthogonal by Löwdin's method, and our own script averages over energy, so counts and shares are approximate.", "A shell's centre is the mean energy of the middle 80% of its filled states, over all its element's atoms, and its marks are the means around their 10% and 90% points. Its count includes its share of the bonds, so a formally empty shell has one too.", "The U lowers the filled states of the shell that it acts on and raises the empty ones, so these figures depend on its size.", "In reality the 5f states of Pu are much changed by spin–orbit coupling and by correlation, which are left out, so their figures are only a rough guide.", "Densities of states are of both spins, and are converged to about 5%, except beside narrow peaks and in dips. Those at the Fermi level are averaged over about 0.1 eV, so beside a steep edge they take in its tail.", "The empty d shells of Cs and Rb aren't projected on, though those of Ca, Sr and Ba are. So the other atoms' figures take in part of that weight, and can read up to about a fifth higher than they would beside one of those three.", "The rest of the states lies in shells that aren't named, such as most elements' outer s, or in no orbital, as between the atoms. Most metals' empty p shells aren't projected on, so their neighbours' counts and shares take in part of that weight.", "The d shell of Pu is wide enough to take in part of the neighbours' states, so its weight in the filled states and at the Fermi level can be too high.", "These states are calculated without spin–orbit coupling, which would split Cs 5p, I 5p and Rb 4p.", "The remaining notes are on the crystal's structure and ground state.", "r²SCAN+U can choose the wrong magnetic order, or give one to a crystal that really has none."], "caution": "The crystal's structure or ground state is in some doubt; see the notes after the results.", "structure": {"cell": {"a": 6.547, "b": 8.301, "c": 10.671, "beta": 107.99}, "sites": [["Cs", "1a", 0, 0, 0], ["Rb", "2n", 0.3336, 0.5, 0.6758], ["Pu", "1c", 0, 0, 0.5], ["I", "2m", 0.3679, 0, 0.7583], ["I", "2n", 0.2471, 0.5, 0.0009], ["I", "4o", 0.1824, 0.2568, 0.3639]], "relaxed_in": "r²SCAN+U (U = 1 eV on Pu)", "starting_structure": "a calculated one from the Alexandria database"}, "values": {"filled_shells": {"Cs 5p": {"electrons_per_atom": 6.0, "centre_eV": -7.93, "lower_mark_eV": -8.0, "upper_mark_eV": -7.9}, "Rb 4p": {"electrons_per_atom": 6.0, "centre_eV": -10.41, "lower_mark_eV": -10.5, "upper_mark_eV": -10.4}, "Pu 6d": {"electrons_per_atom": 2.3, "centre_eV": null, "lower_mark_eV": null, "upper_mark_eV": -1.5}, "Pu 5f": {"electrons_per_atom": 5.1, "centre_eV": -2.1, "lower_mark_eV": -2.9, "upper_mark_eV": -0.7}, "I 5p": {"electrons_per_atom": 5.3, "centre_eV": -1.61, "lower_mark_eV": -2.8, "upper_mark_eV": -0.7}}, "states_at_the_fermi_level_per_eV_per_atom": 0.29, "mean_states_per_eV_per_atom_in_ranges_from_the_fermi_level": {"−1.5 to 0 eV": 1.22, "−0.3 to 0 eV": null, "0 to 0.3 eV": null, "0 to 1.5 eV": 0.2}, "shares_at_the_fermi_level_percent": {"Pu 5f": 72, "I 5p": 27, "the rest": 1}, "states_at_the_fermi_level_per_eV_per_atom_of_its_element": {"Pu 6d": 0.001, "Pu 5f": 2.46, "I 5p": 0.11}}, "ground_state": {"method": "r²SCAN+U", "program": "dft", "energy_above_hull_meV_per_atom": 46, "magnetic_order": "ferrimagnetic", "kind_of_order_is_decided_in_this_method": false}, "notes_on_the_results": {"notes": ["Part of Pu 6d lies far down, among the s bands, which pull its lower mark down to −11.8 eV, and can pull its centre too, which comes out at −3.78 eV, so neither is given as a value.", "Energies are from the Fermi level, and states are counted down to −12 eV, or −17 for Cs 5p, Rb 4p, Pu 6d and I 5p. A shell may have gaps between its marks, so its centre is a mean and needn't be a level. Weight in a distant band can pull a mark far out, and the centre too.", "No value is given for the mean density of states from −0.3 to 0 eV or from 0 to 0.3 eV, since the k-mesh may be too coarse for them.", "Within 1.5 eV of the Fermi level the density of states, per eV and atom and averaged over about 0.1 eV, is highest (1.98) at −0.90 eV. It stays above half of that from −2.83 to −0.48 eV, which reaches beyond those 1.5 eV. Unaveraged, it is under 0.002, as in a gap or a very light band, from about +0.38 to +0.83 eV.", "The remaining notes are on the crystal's structure and ground state.", "The ground state's moments on plutonium are the spins alone, without the orbital moments that spin–orbit coupling brings. The real moments on plutonium, and their order, may be quite different, or they may vanish.", "The magnetic order is undecided, since the lowest states are too close to rank with confidence.", "The pattern of the opposed spins is in doubt, since the order that was lowest in rougher runs seems to lack a change of structure by which the ground state gained.", "An order of the f orbitals shifts atoms by up to 0.04 Å, which is averaged out in the structure that is given.", "The electrons with a U may settle in several states, and this is the lowest that a search found in this cell.", "The crystal comes out as a metal with its U, which suits insulators: a U favours moments, and an order of charges or orbitals that would open a gap can be missed."]}, "run_times": {"this_property": ["r²SCAN+U single point with density of states (24 atoms, 4×4×4 k-mesh, 7×7×7 k-mesh for the density of states, spin-polarised): 17 min on 16 vCPUs (Intel Xeon)."]}}